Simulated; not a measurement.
{"formula": "Mg3TaPt12", "space_group": "P4/mmm", "property": "plasma frequency and Fermi velocity", "method": {"name": "r²SCAN", "program": "The DFT code and BoltzTraP2 26.3.1", "known_error": "In our tests on 28 metals, its plasma frequencies missed the measured ones by 13% in the median and were mostly too high, most of all in the magnets Fe and FeSn, at 1.7 and 2.6 times the measured."}, "notes": ["BoltzTraP2 interpolated the bands from 546 irreducible k-points. The sums over the Fermi surface are at 300 K, without spin–orbit coupling. The plasma frequency is Drude's, unscreened. All electrons are taken to have one mean free path λ, which isn't calculated. Correlations that make electrons heavier are left out."], "values": {"plasma_frequency_eV": 3.99, "rms_fermi_velocity_1e5_m_per_s": 3.55, "resistivity_times_mean_free_path_1e-16_ohm_m2": 12.0, "lowest_plasma_frequency_eV": 3.1, "highest_plasma_frequency_eV": 4.37, "resistivity_times_mean_free_path_along_best_axis_1e-16_ohm_m2": 9.97, "resistivity_times_mean_free_path_along_worst_axis_1e-16_ohm_m2": 20.5}, "structure": {"cell": {"a": 3.942, "c": 15.721}, "sites": [["Mg", "1a", 0, 0, 0], ["Mg", "2g", 0, 0, 0.2467], ["Ta", "1b", 0, 0, 0.5], ["Pt", "1c", 0.5, 0.5, 0], ["Pt", "1d", 0.5, 0.5, 0.5], ["Pt", "2h", 0.5, 0.5, 0.2501], ["Pt", "4i", 0, 0.5, 0.1244], ["Pt", "4i", 0, 0.5, 0.3769]], "relaxed_in": "r²SCAN", "starting_structure": "a calculated one from the Alexandria database"}, "ground_state": {"method": "r²SCAN", "program": "dft", "energy_above_hull_meV_per_atom": 4, "magnetic_order": "none"}, "notes_on_the_results": {"notes": ["The plasma frequency is 4.37 eV in the ab plane and 3.10 along c, with a root mean square of 3.99. On their own k-mesh, these sums have 0.74 states per eV and atom at the Fermi level.", "The resistivity times λ is 9.97 × 10⁻¹⁶ Ω m² in the ab plane and 20.5 along c, with a harmonic mean of 12.0."]}, "run_times": {"this_property": ["r²SCAN single point with band energies, 7 runs (16 atoms, 196 k-points): from 8 s (bands at 44 k-points) to 76 s (bands at 320 k-points) on 16 vCPUs, summing to 3.2 min.", "BoltzTraP2, band interpolation and Boltzmann transport, 4 runs (16 atoms, 14 bands): from 5 s (44 irreducible k-points) to 11 s (546 irreducible k-points) on 4 vCPUs (AMD EPYC), summing to 30 s.", "Together these used 53 vCPU-minutes."]}}